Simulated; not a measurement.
{"formula": "YZn3N3", "space_group": "P6_3/mmc", "property": "point defect", "of": {"defect": "Cr on Zn's site", "site": ["Zn", "4f", "1/3", "2/3", 0.6329]}, "method": {"name": "r²SCAN supercell at one k-point, searched from several starting structures in PBEsol, relaxed in VASP, given its energies by single points in our DFT code, corrected for its size, and set against HSE06's band edges", "program": "VASP 6.6.1 for the supercells' structures, with our DFT code for their energies, our DFT code for the band edges and the permittivity, and pydefect 0.10.1 for the correction", "known_error": "Twenty-nine levels of Ti to Cu, nearly all in tetrahedral semiconductors, were 0.2 eV from measured ones on average, but both in gaps of over 3.5 eV were 0.8 too high; formation energies were 0.5 eV off for Schottky and Frenkel pairs, nearly all in halides, and a like calculation of neutral oxygen vacancies was 0.8 eV off. All those tests but the oxygen vacancies' had VASP's energies for the supercells, and not our DFT code's. The cells weren't relaxed again in our DFT code, which would usually change the energies only slightly. A capture's relaxation and emission peak are more sensitive to that."}, "notes": ["Charges from +4 to −2 were calculated, in a supercell of 126 atoms whose images lie 10.2 Å apart. There, at one mean-value k-point, away from Γ, VASP relaxed 41 defect structures with PBEsol, and then, with r²SCAN, the best at each charge that the defect held. A relaxation stops, often at its first step in the second functional, once it is predicted to gain under 4 meV more in the first or 8 meV in the second, and that gain is counted. One that runs out of steps may have up to 50 meV left. The size correction (after Kumagai and Oba) uses a static permittivity of 21 to 22 by axis."], "caution": "Some of these results are doubtful; see the notes after them.", "values": {"host_band_gap_eV": 1.84, "stable_charges": [4, 3, 2, 1, 0], "transition_levels": [{"charges": "+4/+3", "above_valence_band_eV": 0.19, "below_conduction_band_eV": 1.65}, {"charges": "+3/+2", "above_valence_band_eV": 0.22, "below_conduction_band_eV": 1.62}, {"charges": "+2/+1", "above_valence_band_eV": 0.97, "below_conduction_band_eV": 0.87}, {"charges": "+1/0", "above_valence_band_eV": 1.39, "below_conduction_band_eV": 0.45}], "formation_energy_with_fermi_level_at_valence_band_top_eV": {"+4": -0.81, "+3": -0.62, "+2": -0.41, "+1": 0.56, "0": 1.95, "-1": 3.87}, "formation_energy_with_fermi_level_in_mid_gap_eV": 1.44, "growth_for_these_energies": {"chemical_potentials_from_elements_at_0_K_eV": {"Cr": -1.51, "Zn": 0.0}, "in_equilibrium_with": ["elemental Zn", "solid Y₂Zn₃N₄ from our own calculations", "solid CrN from the Materials Project"]}, "unpaired_electrons": {"+4": null, "+3": 1, "+2": 2, "+1": 3, "0": 4}, "capture_of_a_carrier": {"charge_before": 1, "captures": "hole", "zero_phonon_line_eV": 0.97, "relaxation_energy_eV": null, "mean_phonon_energy_meV": null, "huang_rhys_factor": null, "classical_barrier_to_nonradiative_capture_eV": null, "emission_peak_if_radiative_eV": null, "emission_width_at_300_K_eV": null}}, "structure": {"cell": {"a": 3.4, "c": 17.219}, "sites": [["Y", "2a", 0, 0, 0], ["Zn", "2c", "1/3", "2/3", 0.25], ["Zn", "4f", "1/3", "2/3", 0.6329], ["N", "2d", "1/3", "2/3", 0.75], ["N", "4f", "1/3", "2/3", 0.0802]], "relaxed_in": "r²SCAN", "starting_structure": "a guess, made by putting other elements into a structure that a learned potential had relaxed, and scaling its cell"}, "ground_state": {"method": "r²SCAN", "program": "our DFT code", "energy_above_hull_meV_per_atom": 0, "magnetic_order": "none"}, "notes_on_the_results": {"notes": ["Aligned by the mean electrostatic potential, HSE06's valence-band top lies 0.68 eV below r²SCAN's, and its conduction-band bottom 0.18 eV above r²SCAN's, whose gap is 0.98 eV with the supercell's settings. Unless it is said below, a deep level stays put while those edges move, so its depth changes by that edge's shift.", "The formation energies and levels are from single points in our DFT code with r²SCAN, at the same k-point, on the structures that VASP relaxed: the perfect cell's and the defect's at charges of +4, +3, +2, +1, 0, −1 and −2. The elements' energies are our DFT code's too, as the chemical potentials are. The structures, the spins, the orbitals that decide which states count and the relaxation that follows a capture are VASP's. So are r²SCAN's own gap and band edges above.", "No negative state was found to be stable in the gap (though the crossing (0/−1) lies only 0.07 eV inside the conduction band).", "At a charge of +4, it has 4 N at 1.77 Å, where Zn had 4 N at 2.02 to 2.16 Å. At a charge of +3, with one unpaired electron and 79% of the atoms' spin on one Cr, it has 4 N at 1.82 to 1.87 Å, where Zn had 4 N at 2.02 to 2.16 Å. At a charge of +2, with two unpaired electrons and 89% of the atoms' spin on one Cr, it has 4 N at 1.87 to 1.94 Å, where Zn had 4 N at 2.02 to 2.16 Å. At a charge of +1, with three unpaired electrons and 90% of the atoms' spin on one Cr, it has 4 N at 1.97 to 2.05 Å, where Zn had 4 N at 2.02 to 2.16 Å. At a charge of 0, with four unpaired electrons and 88% of the atoms' spin on one Cr, it has 3 N at 2.01 to 2.09 Å, where Zn had 4 N at 2.02 to 2.16 Å (of which 1 N is now 2.45 Å away).", "By these energies the crystal can't form from N₂ at 1000 K and 1 bar (−1.03 eV for N), so the growth that needs the least of that gas is taken, whether or not it is the best.", "At a charge of +1 the defect can capture a hole from the valence-band top, which frees 0.97 eV. The energy that the atoms then give to phonons is uncertain, since before they move the captured carrier may lie partly in a band, so it isn't given, and nor is what follows from it. Any error in HSE06's gap passes into these energies. Transitions within Cr's own d or f shells weren't calculated.", "It didn't settle on every site, so a lower one may have been missed. Where Cr has a partly filled d or f shell, its levels are less sure, since r²SCAN misplaces such a shell. At a charge of +4 a state with two unpaired electrons lay lowest in PBEsol, but had some of its charge in a band. So the one that was kept, with no unpaired electrons, may be an excited state, and that charge more stable than it seems. That near the valence-band top, and at so high a charge, (+4/+3) and (+3/+2) may not lie in the gap at all, given the error of the correction for the cell's size.", "With the Fermi level at the valence-band top, the formation energy is 7.49 eV at a charge of −2. By these runs that charge is never stable, and in a larger cell the defect may not keep it.", "With the Fermi level less than 0.21 eV above the valence-band top its energy is below zero, so it would form until it had pushed the Fermi level back.", "The level (+4/+3) lies inside r²SCAN's own valence band, and would leave the gap if it moved with that edge to HSE06's. The level (+3/+2) lies inside r²SCAN's own valence band, and would leave the gap if it moved with that edge to HSE06's. The charge +3 is stable by only 0.01 eV, which is within this method's error, so it may not be stable at all. Only the nearest neighbours are listed, so longer bonds may be left out.", "The remaining notes are on the crystal's structure and ground state.", "At its size, the gap in r²SCAN is typically 20 to 40% too narrow, by our tests, and can be under half the real one."]}, "run_times": {"this_property": ["Our DFT code, r²SCAN single point, 9 runs: from 8 s (14 atoms, 98 k-points) to 2.6 min (126 atoms, 1 k-point, spin-polarised, charged cell) on 4 vCPUs, summing to 15 min.", "Our DFT code, HSE06 single point (14 atoms, 128 k-points): 29 s on 16 vCPUs (AMD EPYC).", "Our DFT code, r²SCAN single point with band energies (14 atoms, 162 k-points, bands at 4 k-points): 10 s on 4 vCPUs (AMD EPYC).", "Our DFT code, r²SCAN DFPT Γ-point phonons, permittivity and Born charges with their ground state (14 atoms, 162 k-points, 507-point k-mesh for the density and further k-points of its own for the field's response): 88 s on 16 vCPUs (AMD EPYC).", "pydefect, finite-size charge corrections, 44 runs: 2 to 5 s each on 4 vCPUs, summing to 1.9 min.", "Its runs, timed or not, include those on the perfect crystal, and any on an element, but not those behind its hull of competing phases."]}}